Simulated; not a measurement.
{"formula": "Ba2LaTaO6", "space_group": "C2/m", "property": "a calculation that gave no result", "of": {"calculation": "quasi-harmonic phonons", "settings": {"functional": "r2SCAN", "axes": true}}, "method": {"name": "quasi-harmonic phonons, for the crystal as relaxed in r²SCAN", "program": "dft"}, "notes": ["The remaining notes are on the crystal's structure and ground state.", "In a wide-gap oxide of Ti, V, Nb, Ta, Mo or W, the gap in r²SCAN is typically 0 to 15% below the measured edge of absorption, by our tests."], "structure": {"cell": {"a": 10.533, "b": 6.094, "c": 6.169, "beta": 125.14}, "sites": [["Ba", "4i", 0.2479, 0, 0.7412], ["La", "2a", 0, 0, 0], ["Ta", "2d", 0, 0.5, 0.5], ["O", "4i", 0.2738, 0, 0.2023], ["O", "8j", 0.0394, 0.269, 0.3145]], "relaxed_in": "r²SCAN", "starting_structure": "a calculated one from the Materials Project"}, "ground_state": {"method": "r²SCAN", "program": "dft", "energy_above_hull_meV_per_atom": 0, "magnetic_order": "none"}, "notes_on_the_results": {"notes": ["The expansion isn't settled, since near the volume that zero-point motion gives the crystal there is an imaginary mode of 4i cm⁻¹ at q = (1/2, 0, 0), which has 53% of its kinetic energy on Ba. The energy's lowest curvature along any of the modes is −0.003 eV/Å², which here the atoms' finite shifts or the k-points could feign, so whether the crystal is unstable isn't known. Wavevectors q are in the reciprocal axes of the conventional cell."]}, "run_times": {"this_calculation": ["The learned potential PET-MAD, relaxation, and quasi-harmonic phonons in supercells (10-atom unit cell): 3.0 min on 4 vCPUs (AMD EPYC).", "The learned potential PET-OMat, relaxation, and quasi-harmonic phonons in supercells (10-atom unit cell): 2.1 min on 4 vCPUs (AMD EPYC).", "r²SCAN single point, 46 runs (10 atoms, 5×5×5 k-mesh): 14 to 35 s each on 4 vCPUs (Intel Xeon), summing to 19 min.", "r²SCAN single point, 520 runs (40 atoms): from 9 s (16 k-points) to 59 s (3×3×3 k-mesh) on 16 vCPUs, summing to 3.6 h.", "Together these used 58 vCPU-hours."]}}